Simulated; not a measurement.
{"material": "amorphous Ta₅₀Ti₅₀ oxide", "family": "optical oxide films and glasses", "design": {"base": "Ta", "second": "Ti", "second_percent": 50, "third": null, "third_percent": 0, "fourth": null, "fourth_percent": 0}, "nominal_atomic_percent": {"O": 69.23, "Ta": 15.38, "Ti": 15.38}, "method": "One cell of this glass, which learned potentials quenched from the melt and DFT then relaxed. One cell's values scatter about the glass's. Springs kept the hot anions from pairing. So fast a quench leaves more disorder than a real glass has, and the composition may really crystallise or unmix. VASP then calculated the cells in r²SCAN+rVV10 at one k-point, without spin. A cell counts as relaxed if no force is over 0.15 eV/Å. A learned potential proposes how the ions follow a strain or a field, and directions in which it slides are pinned. That can leave one cell's modulus a fifth too high. The moduli are Voigt's averages, an upper bound. Neighbours are counted within 1.32 times the cation's usual distance to its three nearest anions, and their means are over the cations. The mean bond length averages each kind of bond's median. The formation energy is from the elements' crystals and molecules, whose runs had their own cutoff and k-meshes, with no correction. The electrons' responses are plain r²SCAN's. The spectrum is of independent electrons on a finer mesh, with the empty bands raised by HSE06's shift. Tauc's line is fitted where α is 30,000 to 200,000 per cm, and no gap is given where it ends well below the cells' lowest transitions. The index is at 633 nm, from ε∞ in a finite field, with that spectrum's dispersion.", "check_against_measurements": {"summary": "Against measurements on dense films and bulk glasses of oxides and oxynitrides, this method's mean error, and its root-mean-square error in a change, were: density 1% low and 5% (45 cases); Young's modulus 18% low and 21% (29 cases); index 1% high and 3% (34 cases); dielectric constant κ 3% low and 37% (76 cases); Tauc gap 13% low and 23% (31 cases, and 1 with no value). Over amorphous materials of all sorts, they were 1% high and 2% for 50 bond lengths, and 1% high and 13% for 53 coordination numbers. No formation energy or thermal conductivity was compared.", "properties": {"density": {"bar": "met", "least_change_taken_as_resolved": "12%"}, "Young's modulus": {"bar": "missed, with an error in a change of 21% (23% among films), against a bar of 11% and 64% for predicting no change", "least_change_taken_as_resolved": "26%"}, "refractive index": {"bar": "missed, with an error in a change of 4.1% among films, against a bar of 3.5% and 19% for predicting no change", "least_change_taken_as_resolved": "7%"}, "dielectric constant κ": {"bar": "missed, with an error in a change of 37% (45% among films), against a bar of 15% and 90% for predicting no change", "least_change_taken_as_resolved": "57%"}, "Tauc gap": {"bar": "missed, with an error in a change of 23%, against a bar of 9% and 39% for predicting no change", "least_change_taken_as_resolved": "26%"}, "mean bond length": {"bar": "missed, with an error in a change of 2.7% among films, against a bar of 2% and 22% for predicting no change", "least_change_taken_as_resolved": "4%"}, "mean coordination number": {"bar": "missed, with an error in a change of 13% (15% among films), against a bar of 10% and 69% for predicting no change", "least_change_taken_as_resolved": "17%"}}}, "atoms_in_the_cell": {"O": 72, "Ta": 16, "Ti": 16}, "density_g_per_cm3": 5.884, "youngs_modulus_gpa": 96.459, "mean_coordination": 5.594, "mean_bond_length_angstrom": 1.943, "formation_energy_ev_per_atom": -3.136, "static_dielectric_constant": 23.202, "refractive_index": 2.211, "tauc_gap_ev": 4.294, "bulk_modulus_gpa": 81.266, "shear_modulus_gpa": 37.037, "electronic_dielectric_constant": 4.648, "hse06_gap_between_levels_at_gamma_ev": 4.05, "failures": [], "structure_from_the_learned_potential": {"cubic_cell_side_angstrom": 11.125, "positions_angstrom": {"O": [[9.954, 3.717, 4.262], [2.406, 4.177, 10.531], [9.956, 9.794, 9.413], [4.244, 4.475, 8.552], [1.958, 7.747, 4.547], [10.237, 1.802, 6.539], [9.726, 1.616, 2.247], [1.126, 8.656, 2.486], [7.948, 10.984, 1.537], [4.746, 5.915, 0.345], [3.343, 5.98, 2.774], [6.686, 3.005, 3.605], [4.419, 8.633, 10.722], [0.627, 0.488, 5.176], [7.489, 8.564, 11.035], [10.751, 6.577, 0.403], [5.951, 7.507, 2.032], [4.524, 4.212, 4.266], [1.411, 5.05, 4.237], [8.441, 0.906, 4.318], [10.351, 4.684, 7.041], [6.01, 5.467, 6.775], [0.991, 9.756, 8.279], [4.663, 7.042, 4.775], [7.188, 8.306, 5.508], [3.603, 10.199, 1.724], [5.529, 9.512, 3.82], [10.598, 7.412, 8.519], [0.426, 2.741, 0.08], [0.693, 1.168, 8.886], [5.017, 0.096, 10.731], [9.952, 4.335, 1.463], [7.009, 5.226, 10.566], [1.739, 3.229, 8.094], [10.443, 6.423, 3.124], [2.592, 0.694, 6.934], [1.612, 2.77, 5.476], [9.91, 7.675, 6.128], [10.293, 9.827, 4.18], [2.298, 6.883, 0.461], [0.93, 9.215, 6.097], [7.8, 3.534, 6.031], [5.852, 0.945, 8.037], [5.732, 0.928, 2.692], [5.791, 6.951, 9.328], [3.581, 1.525, 3.769], [1.256, 4.846, 1.558], [3.053, 6.927, 8.88], [3.829, 8.639, 6.921], [8.306, 8.071, 3.3], [1.984, 0.725, 11.072], [7.843, 0.076, 9.967], [2.875, 10.278, 4.6], [1.141, 0.195, 2.72], [2.599, 5.602, 6.535], [1.456, 9.409, 10.796], [0.955, 2.684, 2.828], [7.686, 2.81, 1.145], [6.914, 5.784, 4.191], [3.354, 10.017, 8.916], [5.135, 2.931, 6.298], [9.954, 8.785, 1.081], [8.017, 6.169, 1.279], [9.277, 10.115, 6.476], [0.71, 5.344, 9.277], [3.748, 2.024, 9.369], [4.093, 3.499, 1.637], [8.244, 6.001, 8.283], [6.051, 9.349, 8.475], [10.444, 0.092, 0.257], [9.613, 4.509, 10.107], [6.696, 3.516, 8.701]], "Ta": [[7.725, 1.495, 2.574], [0.223, 1.324, 1.467], [6.262, 7.609, 3.974], [0.894, 8.0, 0.778], [2.904, 6.239, 4.673], [6.24, 4.361, 5.266], [2.537, 5.215, 8.352], [6.365, 6.942, 0.265], [3.231, 5.194, 1.119], [5.149, 2.709, 8.107], [4.323, 10.76, 3.294], [8.708, 10.036, 0.056], [0.023, 4.647, 3.106], [2.008, 2.322, 9.906], [4.458, 8.308, 8.785], [2.488, 9.95, 7.021]], "Ti": [[10.55, 8.868, 7.529], [9.31, 7.268, 1.998], [8.92, 8.652, 5.104], [0.394, 10.69, 9.834], [1.113, 9.516, 4.139], [4.84, 2.826, 3.118], [1.109, 1.851, 6.905], [1.727, 1.572, 4.072], [0.237, 4.753, 11.052], [3.551, 10.261, 10.941], [6.192, 10.91, 9.319], [6.601, 5.41, 8.547], [8.389, 4.37, 0.44], [9.852, 0.259, 5.277], [10.016, 5.661, 8.526], [9.557, 3.461, 5.991]]}}, "structure_relaxed_by_dft": {"cubic_cell_side_angstrom": 11.075, "positions_angstrom": {"O": [[9.873, 3.649, 4.256], [2.407, 4.18, 10.475], [9.942, 9.727, 9.37], [4.274, 4.489, 8.551], [1.926, 7.705, 4.512], [10.166, 1.779, 6.552], [9.673, 1.61, 2.222], [1.122, 8.619, 2.439], [7.896, 10.939, 1.506], [4.718, 5.879, 0.328], [3.316, 5.962, 2.754], [6.64, 2.983, 3.608], [4.474, 8.553, 10.679], [0.614, 0.486, 5.192], [7.449, 8.548, 10.952], [10.657, 6.54, 0.391], [5.907, 7.514, 2.029], [4.468, 4.218, 4.225], [1.372, 5.025, 4.238], [8.39, 0.891, 4.315], [10.335, 4.638, 7.001], [5.968, 5.489, 6.736], [1.015, 9.762, 8.208], [4.64, 6.997, 4.765], [7.159, 8.231, 5.535], [3.615, 10.13, 1.723], [5.522, 9.484, 3.872], [10.614, 7.377, 8.514], [0.44, 2.747, 0.09], [0.686, 1.188, 8.865], [5.066, 0.078, 10.672], [9.879, 4.33, 1.455], [6.973, 5.238, 10.498], [1.786, 3.215, 8.068], [10.361, 6.394, 3.135], [2.589, 0.728, 6.937], [1.586, 2.784, 5.465], [9.883, 7.598, 6.11], [10.244, 9.776, 4.164], [2.233, 6.809, 0.41], [0.912, 9.155, 6.063], [7.727, 3.515, 6.039], [5.826, 0.934, 7.916], [5.701, 0.911, 2.672], [5.768, 6.921, 9.251], [3.562, 1.505, 3.784], [1.235, 4.807, 1.572], [3.034, 6.936, 8.84], [3.833, 8.59, 6.841], [8.249, 8.058, 3.295], [1.962, 0.724, 11.052], [7.858, 0.118, 9.863], [2.85, 10.23, 4.657], [1.148, 0.18, 2.736], [2.603, 5.574, 6.523], [1.502, 9.369, 10.72], [0.934, 2.666, 2.838], [7.62, 2.807, 1.122], [6.901, 5.748, 4.152], [3.392, 9.974, 8.857], [5.052, 2.95, 6.269], [9.903, 8.739, 1.054], [7.939, 6.147, 1.278], [9.234, 10.04, 6.486], [0.703, 5.304, 9.234], [3.77, 2.0, 9.386], [4.026, 3.452, 1.631], [8.209, 5.98, 8.211], [6.08, 9.302, 8.385], [10.4, 0.097, 0.248], [9.561, 4.491, 10.036], [6.682, 3.471, 8.662]], "Ta": [[7.695, 1.498, 2.55], [0.249, 1.315, 1.461], [6.239, 7.578, 3.964], [0.86, 7.976, 0.737], [2.885, 6.194, 4.656], [6.189, 4.355, 5.244], [2.541, 5.204, 8.344], [6.301, 6.955, 0.248], [3.205, 5.165, 1.104], [5.11, 2.69, 8.081], [4.316, 10.712, 3.302], [8.675, 10.012, 0.026], [11.06, 4.607, 3.106], [2.012, 2.317, 9.882], [4.47, 8.276, 8.679], [2.496, 9.92, 6.909]], "Ti": [[10.531, 8.823, 7.512], [9.238, 7.231, 1.993], [8.876, 8.585, 5.11], [0.427, 10.644, 9.787], [1.086, 9.46, 4.111], [4.8, 2.81, 3.109], [1.09, 1.857, 6.9], [1.711, 1.565, 4.092], [0.232, 4.763, 11.014], [3.615, 10.169, 10.886], [6.206, 10.873, 9.218], [6.558, 5.367, 8.497], [8.331, 4.363, 0.407], [9.781, 0.254, 5.289], [9.965, 5.64, 8.462], [9.483, 3.422, 5.99]]}}, "run_times": ["melt and quench on the learned potential PET-MAD-S 1.6 (with VASP's single points, to correct its pressure), 6 runs (104 atoms): 6,145 to 13,523 s each on 4 vCPUs (AMD EPYC, Intel Xeon).", "r²SCAN+rVV10 relaxation in VASP, 6 runs (104 atoms): 389 to 1,307 s each on 16 vCPUs (AMD EPYC, Intel Xeon).", "r²SCAN response to a field in VASP, 4 runs (104 atoms): 1,064 to 2,520 s each on 16 vCPUs (AMD EPYC).", "r²SCAN+rVV10 force constants in VASP, 4 runs (104 atoms): 626 to 996 s each on 16 vCPUs (AMD EPYC).", "r²SCAN+rVV10 elastic constants in VASP, 5 runs (104 atoms): 950 to 1,545 s each on 16 vCPUs (AMD EPYC).", "HSE06 levels in VASP, 4 runs (104 atoms): 251 to 397 s each on 16 vCPUs (AMD EPYC).", "r²SCAN optical spectrum in VASP, 4 runs (104 atoms): 522 to 839 s each on 16 vCPUs (AMD EPYC, Intel Xeon).", "r²SCAN+rVV10 elastic constants in VASP, with no result: 1,090 s on 16 vCPUs (AMD EPYC)."]}